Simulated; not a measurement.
{"formula": "ScPdGe", "space_group": "P-62m", "property": "electron–phonon coupling and superconductivity", "method": {"name": "Harmonic phonons and their coupling to the electrons by linear response in r²SCAN, without spin–orbit coupling, and then the isotropic Eliashberg equations, with an assumed μ* of 0.13, the conventional value (arXiv:cond-mat/9604124), which we take at the phonons' root mean square energy", "program": "dft", "known_error": "In our tests on 39 superconductors it gave 0.3 to 5.5 times the measured transition temperature, and typically 1.3 times, on 20 its λ was typically 1.5 times the value inferred from experiment, and a few metals that hardly superconduct, or don't, got transitions of up to 12 K."}, "notes": ["The mesh of phonons stands for a supercell 12 Å wide. The electrons' smearing of 0.4 eV, with which the phonons were calculated, can hide a weak charge-density wave. For the sums over the Fermi surface, the phonons and their coupling were interpolated onto a much denser mesh.", "Our own script gets the gap at 0 K, which is Δ and not 2Δ, from the isotropic transition by Mitrović's fit, the coherence length from that gap, and the penetration depth from λ and the plasma energy, as means over directions for a crystal without defects."], "caution": "Some of these results are doubtful; see the notes after them.", "values": {"electron_phonon_coupling_lambda": 0.63, "lambda_by_the_element_that_moves": {"Sc": 0.13, "Pd": 0.32, "Ge": 0.18}, "three_lowest_branches_share_of_lambda_percent": 29, "most_strongly_coupled_share_of_the_zone_that_gives_half_of_lambda_percent": 45, "superconducting_temperature_K": 2.6, "superconducting_temperature_at_other_mu_star_K": {"0.10": 3.7, "0.16": 1.7}, "superconducting_temperature_anisotropic_K": 2.9, "superconducting_temperature_by_mcmillans_formula_K": 2.9, "superconducting_temperature_by_allen_and_dynes_formula_K": 3.0, "superconducting_gap_meV": 0.4, "gap_spread_percent": 31, "london_penetration_depth_nm": 67, "coherence_length_nm": 120, "sommerfeld_coefficient_with_phonon_enhancement_mJ_per_K2_per_mol_of_formula_units": 7.4, "states_of_both_spins_at_fermi_level_per_eV_per_atom": 0.65, "plasma_energy_eV": 3.8, "root_mean_square_fermi_speed_1e6_m_per_s": 0.38, "coupling_weighted_logarithmic_mean_phonon_energy_meV": 13, "coupling_weighted_root_mean_square_phonon_energy_meV": 16, "lambda_times_mean_square_phonon_energy_meV2": 170, "phonon_energy_below_which_half_of_lambda_lies_meV": 13, "highest_phonon_energy_meV": 32}, "measured": ["The measured superconducting critical temperature is 0.9 K, by resistivity and heat capacity, on a polycrystal (Shinoda et al., arXiv:2312.06045, 2023).", "The measured Sommerfeld coefficient is 6.4 mJ/K² per mole of formula units, from 1 to 5 K, from the heat capacity, on a polycrystal (Shinoda et al., arXiv:2312.06045, 2023).", "A measured coefficient includes the enhancement of the electrons' mass by phonons and by spin fluctuations.", "Measured: Sommerfeld coefficient 2.13 mJ/(K² mol of atoms) (from 1 to 5 K, from the heat capacity, on a polycrystal)."], "structure": {"cell": {"a": 6.71, "c": 3.945}, "sites": [["Sc", "3f", 0.4231, 0, 0], ["Pd", "3g", 0.7515, 0, 0.5], ["Ge", "1a", 0, 0, 0], ["Ge", "2d", "1/3", "2/3", 0.5]], "relaxed_in": "r²SCAN", "starting_structure": "a calculated one from the Materials Project"}, "ground_state": {"method": "r²SCAN", "program": "dft", "energy_above_hull_meV_per_atom": 0, "magnetic_order": "none"}, "notes_on_the_results": {"notes": ["The density of states is averaged over much less than 0.1 eV, and a mean over that range differs from it.", "The anisotropic transition temperature is from equations that let the gap vary over the Fermi surface, and follow the density of states away from the Fermi level. At a quarter of that temperature, the middle 90% of the states at the Fermi level have gaps of 0.37 to 0.51 meV, a spread of 31% of their mean.", "With an eighth of the points on the mesh for the Fermi surface, λ comes out within 1%, and the transition within 0.1 K. The full mesh's density of states is within 3% of the converged one. The phonons' own mesh wasn't refined. At q = (0, 0, 0.5) and q = (0.5, 0, 0.5) in the reciprocal axes of the cell that is given, where a distortion would double the primitive cell, the phonons are merely interpolated, so an instability there could be missed.", "The remaining notes are on the crystal's structure and ground state.", "Learned potentials relaxed some other structures of this formula and put them higher, and DFT didn't calculate them, so one may still be lower."]}, "run_times": {"this_property": ["r²SCAN single point, 2 runs (9 atoms): 7 s (96 k-points) and 21 s (832 k-points) on 4 vCPUs (AMD EPYC).", "r²SCAN relaxation (9 atoms, 360 k-points, 2 steps): 20 s on 4 vCPUs (AMD EPYC).", "r²SCAN DFPT electron–phonon coupling with its ground state, Boltzmann resistivity and Eliashberg equations (9 atoms, 324 k-points, 12-point q-mesh, 6,144-point fine k- and q-mesh): 12 min on 60 vCPUs (Intel Xeon).", "Together these used 12 vCPU-hours."]}}